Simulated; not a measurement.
{"formula": "BaRhZn2", "space_group": "Cmcm", "property": "relaxed structure and formation energy", "method": {"name": "r²SCAN", "program": "dft", "known_error": "On alloys and other crystals with few anions or none in our tests, it missed measured formation enthalpies by 0.05 eV per atom and volumes by 1.5% on average. Its competing phases and elements may have used any of our builds. Put on one zero, their energies agreed within 0.13 meV per atom in nine of ten, but about one magnetic run in fifty ended in another state."}, "notes": ["A learned potential took the relaxation's first steps, and DFT finished it. No distortion of lower symmetry was looked for, except any that an order of spins or orbitals brings, so the crystal may be unstable against one.", "The hull is built from a list of measured and predicted phases of these elements, in the same method. Most of those were relaxed by a learned potential and then loosely by DFT, which in a few left the potential's cell as it was.", "In our tests the cohesive energies of 22 transition metals missed by 0.4 eV per atom on average, and a compound carries its elements' errors in proportion.", "The states at the Fermi level are averaged over about 0.1 eV.", "The formation energy is relative to bcc Ba, fcc Rh and hcp Zn.", "Our list of phases has no other structure of this formula, so none was compared."], "values": {"formation_energy_eV_per_atom": -0.387, "energy_above_hull_meV_per_atom": 12, "cohesive_energy_eV_per_atom": 2.99, "band_gap_eV": 0.0, "states_at_fermi_level_per_eV_per_atom": 0.63, "unenhanced_sommerfeld_coefficient_mJ_per_K2_per_mol_of_atoms": 1.49, "density_g_per_cm3": 6.75, "volume_Å3_per_atom": 22.81, "magnetic_order": "none", "dimensions_of_bonding": 3, "is_polar": false, "nearest_neighbours_Å": {"Rh–Zn": 2.55, "Ba–Rh": 3.04}, "neighbours": {"Ba": "3 Rh (1 at 3.04 and 2 at 3.47 Å), 10 Zn (2 at 3.33, 4 at 3.54 and 4 at 3.76 Å) and 2 Ba at 3.89 Å", "Rh": "6 Zn (4 at 2.55 and 2 at 2.58 Å) and 3 Ba (1 at 3.04 and 2 at 3.47 Å)", "Zn": "3 Rh (2 at 2.55 and 1 at 2.58 Å), 3 Zn (2 at 2.70 and 1 at 2.78 Å) and 5 Ba (1 at 3.33, 2 at 3.54 and 2 at 3.76 Å)"}, "lowest_mixture_of_other_formulas": [{"formula": "BaRhZn3", "space_group": "Imma", "share_of_atoms": 0.5, "formation_energy_eV_per_atom": -0.397, "structure_is_from": "OQMD"}, {"formula": "BaRh2Zn3", "space_group": "Cmcm", "share_of_atoms": 0.3, "formation_energy_eV_per_atom": -0.432, "structure_is_from": "OQMD"}, {"formula": "Ba2RhZn", "space_group": "P6_3/mmc", "share_of_atoms": 0.2, "formation_energy_eV_per_atom": -0.351, "structure_is_from": "OQMD"}], "energy_above_that_mixture_meV_per_atom": 12}, "structure": {"cell": {"a": 4.232, "b": 11.602, "c": 7.432}, "sites": [["Ba", "4c", 0, 0.0497, 0.25], ["Rh", "4c", 0, 0.7873, 0.25], ["Zn", "8f", 0, 0.3102, 0.0628]], "relaxed_in": "r²SCAN", "before_relaxation": {"source": "a calculated one from the Alexandria database", "space_group": "Cmcm", "cell": {"a": 4.29, "b": 11.719, "c": 7.468}, "sites": [["Ba", "4c", 0, 0.0524, 0.25], ["Rh", "4c", 0, 0.7824, 0.25], ["Zn", "8f", 0, 0.3167, 0.0634]]}}, "notes_on_the_results": {"notes": ["No lower state came from starting with parallel or opposed spins."]}, "run_times": {"relaxation_and_ground_state": ["The learned potential PET-MAD, first guess at the structure, which DFT may not use (8 atoms): 19 s on 4 vCPUs (Intel Xeon).", "r²SCAN single point, 8 runs (8 atoms): from 11 s (162 k-points, light settings) to 59 s (162 k-points, spin-polarised, light settings) on 4 vCPUs (Intel Xeon), summing to 4.2 min.", "r²SCAN single point, 4 runs (16 atoms, 96 k-points, spin-polarised, light settings): 7 to 17 s each on 16 vCPUs (AMD EPYC), summing to 48 s.", "r²SCAN relaxation, 2 runs (8 atoms): 10 s (240 k-points, 6 steps) and 13 s (540 k-points, 4 steps) on 16 vCPUs (AMD EPYC).", "r²SCAN single point with band energies (8 atoms, 240 k-points, bands at 204 k-points): 17 s on 16 vCPUs (AMD EPYC).", "Together these used 42 vCPU-minutes."]}}